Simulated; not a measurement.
{"formula": "Al2SnS4", "space_group": "Cccm", "property": "refractive index and optical absorption", "method": {"name": "r²SCAN by independent particles, moved to HSE06's gap, without excitons, local fields, phonons or spin–orbit coupling", "program": "dft", "known_error": "In our tests on 54 crystals with direct gaps over 1.2 eV, it missed the refractive index measured below the gap by 3% on average, while Abbe numbers were about a quarter too high, and absorption near the edge was often only half the measured."}, "notes": ["The onsets share the error of HSE06's gap. In our tests on 150 semiconductors to which it gave 1 to 4 eV, HSE06 missed the measured gap by 0.3 eV on average, and was up to about 1 eV too narrow in ionic ones.", "Coordinates of k are in the reciprocal axes of the conventional cell.", "The remaining notes are on the crystal's structure and ground state.", "The gap in r²SCAN is typically 20 to 30% too narrow, by our tests."], "caution": "Some of these results are doubtful; see the notes after them.", "values": {"refractive_index_at_long_wavelengths": 2.56, "electronic_permittivity": 6.57, "refractive_index_at_589_nm": 2.77, "refractive_index_at_589_nm_by_polarisation": {"along a": 2.66, "along b": 2.86, "along c": 2.78}, "birefringence_at_long_wavelengths": 0.134, "birefringence_at_589_nm": 0.205, "abbe_number": null, "onset_of_direct_absorption_at_1_per_μm_eV": 3.09, "onset_above_band_gap_eV": 0.43, "onset_of_direct_absorption_at_10_per_μm_eV": 3.32, "direct_absorption_at_589_nm_per_μm": 0, "efficiency_of_an_ideal_solar_cell_0.5_μm_thick_by_direct_absorption_percent": 3.4}, "structure": {"cell": {"a": 5.939, "b": 10.338, "c": 10.358}, "sites": [["Al", "8l", 0.0013, 0.2622, 0], ["Sn", "4a", 0, 0, 0.25], ["S", "8k", 0.25, 0.25, 0.1651], ["S", "8l", 0.2312, 0.9141, 0]], "relaxed_in": "r²SCAN", "starting_structure": "a guess, made by putting other elements into another crystal's structure, and relaxing or resizing it with learned potentials"}, "ground_state": {"method": "r²SCAN", "program": "dft", "energy_above_hull_meV_per_atom": 38, "magnetic_order": "none"}, "notes_on_the_results": {"notes": ["Every transition is moved up by 0.39 eV, which makes the least direct gap 2.65 eV, as in HSE06. That is also its band gap.", "The transition across r²SCAN's least direct gap, at the zone-boundary point k = (0, 1, 0), is forbidden or nearly so: its Kane energy 2|p|²/m is under 0.01 eV. The first transition at that point whose mean Kane energy is 1 eV or more lies 0.55 eV higher.", "Direct absorption that is under 1 per μm, but can still matter in a thick piece, begins at the least direct gap of 2.65 eV.", "Some polarisation reaches 1 per μm at 3.05 eV, and at 3.15 eV all of them do, a spread of 0.10 eV. By axis, it is first reached at 3.05 eV along a, 3.09 eV along b and 3.15 eV along c.", "Up to 10 eV, the mean ε₂, smoothed, has peaks of 12 at 4.4 eV and 8.1 at 7.4 eV.", "The mean index rises by 0.1907 from 656 to 486 nm, for an Abbe number of 9.3, which doesn't count, since the crystal absorbs at or near those wavelengths.", "Sunlight (AM1.5G) offers 4.5 mA/cm² above the band gap of 2.65 eV, of which a film 500 nm thick on a mirror, with no reflection at its front, absorbs 1.6. With only the radiative loss of a perfect absorber with that gap, a film's efficiency would be 3.4%.", "Spin–orbit coupling, which is left out, narrows the least direct gap by 0.08 eV, and may move the onsets by as much."]}, "run_times": {"this_property": ["HSE06 single point with band energies (14 atoms, 32 k-points, bands at 2 k-points): 22 s on 16 vCPUs (AMD EPYC).", "r²SCAN single point with independent-particle optics, 2 runs (14 atoms, 48 k-points): 11 s (1 k-point for the optics, 24 empty bands) and 3.0 min (60 empty bands) on 4 vCPUs (AMD EPYC).", "Together these used 19 vCPU-minutes."]}}